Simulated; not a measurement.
{"formula": "Sb2S3", "space_group": "Pnma", "property": "a dopant's or impurity's charge states, levels and formation energy", "of": {"defect": "Sn on S's site", "site": ["S", "4c", 0.3759, 0.25, 0.561]}, "series": ["Guests on S's site in Sb2S3 (Pnma)", "Sn on S's site in different crystals"], "results": {"r²SCAN+rVV10": {"method": {"name": "r²SCAN+rVV10 supercell at one k-point, searched from several starting structures in PBEsol, corrected for its size, and set against HSE06's band edges, with the energies of the states that are stable or nearly so from a larger supercell of 120 atoms at four k-points", "program": "VASP 6.6.1 for the supercells and the alignment of the band edges, and our DFT code for the host's permittivities, gap in HSE06 and competing phases, with our own scripts for the search, the relaxations and the size correction", "known_error": "As it's run here, against 16 measured levels of s and p elements on a site (12 in Si or Ge), this method was 0.09 eV off on average, or 7% of the gap (34% at worst), where guessing mid-gap is 31% off. That passed our mark. It gave no value for 2 more. The tests of the method as it's run here weren't blind: the calculation, and our rules for which values count, were refined after results on those cases had been seen, though nothing was fitted to them. Formation energies were checked only for 8 interstitial 3d metals in Si, and were 0.43 eV (16%) from measured ones on average, and mostly too low.", "formation_energies": "They are VASP's, all raised by 0.02 eV, which is our DFT code's difference from it on single points at a charge of 0, each with its own elements. That is because VASP's PAW files here are lighter."}, "values": {"host_band_gap_in_HSE06_eV": 1.83, "stable_charges": [6, 4, 2, 0, -2], "further_charges_may_be_stable": true, "transition_levels": [{"charges": "+6/+4", "above_valence_band_eV": 0.18, "below_conduction_band_eV": 1.65}, {"charges": "+4/+2", "above_valence_band_eV": 0.84, "below_conduction_band_eV": 0.99}, {"charges": "+2/0", "above_valence_band_eV": 0.87, "below_conduction_band_eV": 0.96}, {"charges": "0/-2", "above_valence_band_eV": 1.42, "below_conduction_band_eV": 0.41}], "formation_energy_with_fermi_level_at_valence_band_top_eV": {"+6": -2.23, "+5": -1.69, "+4": -1.88, "+3": -0.67, "+2": -0.19, "+1": 0.72, "0": 1.54, "-1": 3.11, "-2": 4.38}, "formation_energy_with_fermi_level_in_mid_gap_eV": 1.54, "growth_for_these_energies": {"favours_the_defect": "most", "chemical_potentials_from_elements_at_0_K_eV": {"Sn": -0.51, "S": -0.53}, "in_equilibrium_with": ["elemental Sb", "solid SnS from the Materials Project"]}, "capture_of_a_carrier": {"check_of_the_relaxation_energy": {"method": "r²SCAN+rVV10 in VASP, on its own structures, corrected for each cell's size", "in_the_first_supercell_at_one_k_point_eV": 0.5, "in_120_atoms_with_four_k_points_eV": 0.41, "note": "If the defect's level is nearly degenerate, those four can hide a real Jahn–Teller distortion, and that cell's value may itself be too low."}, "charge_before": 1, "captures": "hole", "zero_phonon_line_eV": 0.92, "relaxation_energy_eV": 0.5, "mean_phonon_energy_meV": 14, "huang_rhys_factor": 36.7, "classical_barrier_to_nonradiative_capture_eV": 0.09, "emission_peak_if_radiative_eV": 0.42, "emission_width_at_300_K_eV": 0.38}}, "bader_charges": {"method": "Bader's partition of r²SCAN+rVV10's density in our DFT code, on VASP's structures and spins, in units of e. They are usually much smaller than formal charges.", "by_the_cell's_charge": {"+6": {"guest": 1.05, "atom_that_it_replaces": -0.86, "nearest_neighbours": [{"element": "S", "count": 3, "mean_charge": -0.76, "in_the_perfect_crystal": -0.85}]}, "+4": {"guest": 1.01, "atom_that_it_replaces": -0.86, "nearest_neighbours": [{"element": "S", "count": 3, "mean_charge": -0.87, "in_the_perfect_crystal": -0.84}]}, "+2": {"guest": 0.78, "atom_that_it_replaces": -0.86, "nearest_neighbours": [{"element": "Sb", "count": 1, "mean_charge": 0.73, "in_the_perfect_crystal": 1.28}, {"element": "S", "count": 2, "mean_charge": -0.87, "in_the_perfect_crystal": -0.84}]}, "0": {"guest": 0.46, "atom_that_it_replaces": -0.86, "nearest_neighbours": [{"element": "Sb", "count": 3, "mean_charge": 0.9, "in_the_perfect_crystal": 1.28}, {"element": "S", "count": 1, "mean_charge": -0.88, "in_the_perfect_crystal": -0.83}]}, "−2": {"guest": 0.03, "atom_that_it_replaces": -0.86, "nearest_neighbours": [{"element": "Sb", "count": 5, "mean_charge": 0.95, "in_the_perfect_crystal": 1.28}, {"element": "S", "count": 1, "mean_charge": -0.86, "in_the_perfect_crystal": -0.83}]}}}, "second_code": {"method": "Our DFT code repeated the stable states in r²SCAN+rVV10 as single points on VASP's structures and spins, with its own PAW files and its own energies of the elements. It then searched each for a lower electronic state, with the spin free and the atoms held. The structures, the band edges, any change in a larger supercell and any hydrogen-like estimate are taken from the first calculation, so those aren't checked.", "levels_above_valence_band": {"(+6/+4)": {"VASP_eV": 0.18, "dft_eV": 0.19, "difference_as_percent_of_the_gap": 0.8}, "(+4/+2)": {"VASP_eV": 0.84, "dft_eV": 0.86, "difference_as_percent_of_the_gap": 1.3}, "(+2/0)": {"VASP_eV": 0.87, "dft_eV": 0.87, "difference_as_percent_of_the_gap": 0.3}, "(0/−2)": {"VASP_eV": 1.42, "dft_eV": 1.43, "difference_as_percent_of_the_gap": 0.5}}, "formation_energy_from_the_elements_in_mid_gap": {"VASP_eV": 1.53, "dft_eV": 1.56, "difference_as_percent": 1.6}, "search_by_charge": {"+6": "It found no state more than 0.05 eV lower.", "+4": "It found no state more than 0.05 eV lower.", "+2": "It found no state more than 0.05 eV lower.", "0": "It found no state more than 0.05 eV lower.", "−2": "It found no state more than 0.05 eV lower."}}, "g0w0": {"method": "Our DFT code ran G₀W₀ from r²SCAN, without spin–orbit coupling, on the host's own cell, with a k-mesh of 4×2×2, and on the defect's closed shells, with the supercell's 60 sites and one k-point. A closed shell's quasiparticle gives the level with the atoms held, and our own code corrects that for the cell's size, taking its charge as a point. VASP's energy of the relaxation that follows is added where an electron leaves, and subtracted where one arrives. A level that takes several electrons at once is the mean of its steps. These levels weren't converged in the cell's size or checked against measurements, and a d or f level can depend strongly on the functional from which G₀W₀ starts.", "host's_gap_eV": 1.91, "levels": {"(+4/+2)": {"r²SCAN+rVV10's_level_as_percent_of_HSE06's_gap": 46, "G₀W₀'s_level_above_its_valence_band_eV": 0.85, "as_percent_of_its_gap": 44, "steps": [{"from_charge": 4, "to_charge": 3, "G₀W₀'s_level_with_the_atoms_held_eV": 1.65, "r²SCAN+rVV10's_relaxation_energy_eV": 0.42, "change_in_a_larger_supercell_eV": 0.05}, {"from_charge": 2, "to_charge": 3, "G₀W₀'s_level_with_the_atoms_held_eV": 0.23, "r²SCAN+rVV10's_relaxation_energy_eV": 0.46, "change_in_a_larger_supercell_eV": -0.27}]}, "(+2/0)": {"r²SCAN+rVV10's_level_as_percent_of_HSE06's_gap": 47, "G₀W₀'s_level_above_its_valence_band_eV": 0.89, "as_percent_of_its_gap": 47, "steps": [{"from_charge": 2, "to_charge": 1, "G₀W₀'s_level_with_the_atoms_held_eV": 1.78, "r²SCAN+rVV10's_relaxation_energy_eV": 0.67, "change_in_a_larger_supercell_eV": -0.11}, {"from_charge": 0, "to_charge": 1, "G₀W₀'s_level_with_the_atoms_held_eV": 0.53, "r²SCAN+rVV10's_relaxation_energy_eV": 0.24}]}}}}, "HSE06": {"method": {"name": "HSE06 supercell at one k-point, with the atoms relaxed from where r²SCAN+rVV10 left them after a search in PBEsol, and corrected for its size, with r²SCAN+rVV10's changes of energy in a larger supercell of 120 atoms at four k-points", "program": "Our DFT code, after the semilocal runs in VASP 6.6.1, with our own scripts for the search, the relaxations and the size correction", "known_error": "As it's run here, against 18 measured levels of s and p elements on a site (13 in Si or Ge), this method was 0.08 eV off on average, or 9% of the gap (36% at worst), and mostly too high, where guessing mid-gap is 32% off. That passed our mark. The tests of the method as it's run here weren't blind: the calculation, and our rules for which values count, were refined after results on those cases had been seen, though nothing was fitted to them."}, "values": {"host_band_gap_eV": 1.84, "stable_charges": [6, 4, 0, -2], "further_charges_may_be_stable": true, "transition_levels": [{"charges": "+6/+4", "above_valence_band_eV": 0.17, "below_conduction_band_eV": 1.67}, {"charges": "+4/0", "above_valence_band_eV": 0.87, "below_conduction_band_eV": 0.96}, {"charges": "0/-2", "above_valence_band_eV": 1.42, "below_conduction_band_eV": 0.42}]}}, "DD-RSH-CAM": {"method": {"name": "DD-RSH-CAM supercell at one k-point, with the atoms relaxed from where r²SCAN+rVV10 left them after a search in PBEsol, and corrected for its size, with r²SCAN+rVV10's changes of energy in a larger supercell of 120 atoms at four k-points", "program": "Our DFT code, after the semilocal runs in VASP 6.6.1, with our own scripts for the search, the relaxations and the size correction", "known_error": "As it's run here, against 16 measured levels of s and p elements on a site (13 in Si or Ge), this method was 0.10 eV off on average, or 10% of the gap (42% at worst), and mostly too high, where guessing mid-gap is 31% off. That passed our mark. It gave no value for 2 more. The tests of the method as it's run here weren't blind: the calculation, and our rules for which values count, were refined after results on those cases had been seen, though nothing was fitted to them."}, "values": {"host_band_gap_eV": 1.81, "stable_charges": [6, 4, 2, 0, -2], "further_charges_may_be_stable": true, "transition_levels": [{"charges": "+6/+4", "above_valence_band_eV": 0.19, "below_conduction_band_eV": 1.62}, {"charges": "+4/+2", "above_valence_band_eV": 0.87, "below_conduction_band_eV": 0.95}, {"charges": "+2/0", "above_valence_band_eV": 0.87, "below_conduction_band_eV": 0.95}, {"charges": "0/-2", "above_valence_band_eV": 1.42, "below_conduction_band_eV": 0.39}]}}}, "formation_energy_from_the_elements_in_mid_gap": {"about": "The guest comes from its element at 0 K, and any atom that it replaces returns to its own, so no compound limits their chemical potentials. The Fermi level is in the middle of HSE06's gap, and each method has its own lowest charge there. The elements have r²SCAN's structures and magnetic orders in each method, but for weak moments and moves worth under 0.05 eV, and any change that r²SCAN found in a larger supercell is added in each. Unless it's noted otherwise, the r²SCAN and rev-vdW-DF2 values are VASP's, shifted by our DFT code's difference from it on single points in r²SCAN. The HSE06 value comes from the same code and supercells as its levels, with no dispersion forces. The rev-vdW-DF2 value comes from single points in VASP on r²SCAN's structures and spins, at each charge within 0.5 eV of the lowest in r²SCAN. HSE06's and rev-vdW-DF2's formation energies haven't been checked against measurements.", "r²SCAN+rVV10": {"program": "VASP, shifted towards our DFT code", "charge": 0, "energy_eV": 1.56}, "HSE06": {"program": "our DFT code", "charge": 0, "energy_eV": 1.53, "by_charge_with_fermi_level_at_valence_band_top_eV": {"+6": -2.31, "+4": -1.97, "0": 1.53, "−2": 4.37}}, "rev-vdW-DF2": {"program": "VASP, shifted towards our DFT code", "charge": 0, "energy_eV": 1.46}, "agreement": {"on_the_sign": "they agree", "spread_eV": 0.1, "spread_as_percent_of_the_mean_size": 7}}, "explaining_quantities": {"about": "These are for the first supercell, and the charges that came out stable, except those whose energy is only an estimate. Each functional relaxes from the last one's structure, and stops once it's predicted to gain under 8 meV more (16 in r²SCAN, after its first step), so distances may be a few hundredths of an Å off its own minimum, or still the last one's. One k-point can split bonds that should be equal, by as much as 6% for a soft centre in a narrow gap, and so a splitting of that size doesn't show a real distortion. A guest's move off its site may be false too. Orbitals are Kohn–Sham ones at the supercell's one k-point, which misses the band edges, and count from that functional's own valence-band top with no correction for the cell's charge, so they aren't transition levels. The nearest atoms needn't all be bonded.", "host_band_edges_on_r²SCAN+rVV10's_structure_with_the_mean_potentials_aligned": {"r²SCAN+rVV10": {"valence_band_top_eV": 0.0, "conduction_band_bottom_eV": 1.45}, "HSE06": {"valence_band_top_eV": -0.23, "conduction_band_bottom_eV": 1.6}}, "host_static_permittivity_in_r²SCAN_principal_values": [11.1, 76.5, 126.2], "r²SCAN+rVV10": {"moments_and_shares": "within VASP's atomic spheres", "nearest_atoms_of_the_replaced_atom_Å": {"Sb": [2.54, 2.55, 3.16]}, "by_charge": {"+6": {"nearest_atoms_Å": {"S": [2.46, 2.69, 2.69], "Sb": [3.07]}, "guest_off_its_site_Å": 0.75, "largest_move_of_a_host_atom_Å": 1.36, "the_cell's_moment_μB": 0, "highest_filled_orbital": {"eV": -0.14, "percent_on_the_guest": 0}, "lowest_empty_orbital": {"eV": 0.66, "percent_on_the_guest": 2}}, "+4": {"nearest_atoms_Å": {"S": [2.55, 2.62, 2.63]}, "guest_off_its_site_Å": 1.55, "largest_move_of_a_host_atom_Å": 0.43, "the_cell's_moment_μB": 0, "highest_filled_orbital": {"eV": -0.08, "percent_on_the_guest": 0}, "lowest_empty_orbital": {"eV": 1.2, "percent_on_the_guest": 15}}, "+2": {"nearest_atoms_Å": {"S": [2.5, 2.72], "Sb": [2.86]}, "guest_off_its_site_Å": 1.4, "largest_move_of_a_host_atom_Å": 1.6, "the_cell's_moment_μB": 0, "highest_filled_orbital": {"eV": 0.19, "percent_on_the_guest": 14}, "lowest_empty_orbital": {"eV": 1.33, "percent_on_the_guest": 14}}, "0": {"nearest_atoms_Å": {"S": [2.6], "Sb": [2.85, 2.93, 3.17]}, "guest_off_its_site_Å": 0.74, "largest_move_of_a_host_atom_Å": 0.95, "the_cell's_moment_μB": 0, "highest_filled_orbital": {"eV": 0.46, "percent_on_the_guest": 21}, "lowest_empty_orbital": {"eV": 1.68, "percent_on_the_guest": 9}}, "-2": {"nearest_atoms_Å": {"Sb": [2.83, 2.84, 2.93, 3.15, 3.2], "S": [3.33, 3.52]}, "guest_off_its_site_Å": 0.27, "the_cell's_moment_μB": 0, "highest_filled_orbital": {"eV": 0.71, "percent_on_the_guest": 25}, "lowest_empty_orbital": {"eV": 1.71, "percent_on_the_guest": 1}}}}, "HSE06": {"moments_and_shares": "Hirshfeld's and Voronoi's, in our DFT code", "nearest_atoms_of_the_replaced_atom_Å": {"Sb": [2.53, 2.53]}, "by_charge": {"+6": {"nearest_atoms_Å": {"S": [2.47, 2.69, 2.69]}, "guest_off_its_site_Å": 0.73, "largest_move_of_a_host_atom_Å": 1.37, "the_cell's_moment_μB": 0, "highest_filled_orbital": {"eV": -0.16, "percent_on_the_guest": 0}, "lowest_empty_orbital": {"eV": 1.16, "percent_on_the_guest": 2}}, "+4": {"nearest_atoms_Å": {"S": [2.53, 2.62, 2.63]}, "guest_off_its_site_Å": 1.57, "largest_move_of_a_host_atom_Å": 0.43, "the_cell's_moment_μB": 0, "highest_filled_orbital": {"eV": -0.11, "percent_on_the_guest": 1}, "lowest_empty_orbital": {"eV": 1.68, "percent_on_the_guest": 12}}, "0": {"nearest_atoms_Å": {"S": [2.58], "Sb": [2.85, 2.93, 3.2]}, "guest_off_its_site_Å": 0.73, "largest_move_of_a_host_atom_Å": 0.97, "the_cell's_moment_μB": 0, "highest_filled_orbital": {"eV": 0.54, "percent_on_the_guest": 20}, "lowest_empty_orbital": {"eV": 2.15, "percent_on_the_guest": 7}}, "-2": {"nearest_atoms_Å": {"Sb": [2.83, 2.83, 2.91, 3.18, 3.23], "S": [3.34, 3.52]}, "guest_off_its_site_Å": 0.27, "largest_move_of_a_host_atom_Å": 0.4, "the_cell's_moment_μB": 0, "highest_filled_orbital": {"eV": 0.7, "percent_on_the_guest": 22}, "lowest_empty_orbital": {"eV": 2.16, "percent_on_the_guest": 2}}}}, "DD-RSH-CAM": {"moments_and_shares": "Hirshfeld's and Voronoi's, in our DFT code", "nearest_atoms_of_the_replaced_atom_Å": {"Sb": [2.53, 2.53]}, "by_charge": {"+6": {"nearest_atoms_Å": {"S": [2.47, 2.69, 2.69]}, "guest_off_its_site_Å": 0.72, "largest_move_of_a_host_atom_Å": 1.36, "the_cell's_moment_μB": 0, "highest_filled_orbital": {"eV": -0.17, "percent_on_the_guest": 0}, "lowest_empty_orbital": {"eV": 1.18, "percent_on_the_guest": 2}}, "+4": {"nearest_atoms_Å": {"S": [2.54, 2.63, 2.63]}, "guest_off_its_site_Å": 1.57, "largest_move_of_a_host_atom_Å": 0.43, "the_cell's_moment_μB": 0, "highest_filled_orbital": {"eV": -0.12, "percent_on_the_guest": 1}, "lowest_empty_orbital": {"eV": 1.65, "percent_on_the_guest": 12}}, "+2": {"nearest_atoms_Å": {"S": [2.49, 2.73], "Sb": [2.88]}, "guest_off_its_site_Å": 1.44, "largest_move_of_a_host_atom_Å": 1.66, "the_cell's_moment_μB": 0, "highest_filled_orbital": {"eV": 0.2, "percent_on_the_guest": 14}, "lowest_empty_orbital": {"eV": 1.79, "percent_on_the_guest": 12}}, "0": {"nearest_atoms_Å": {"S": [2.59], "Sb": [2.86, 2.94, 3.2]}, "guest_off_its_site_Å": 0.74, "largest_move_of_a_host_atom_Å": 0.97, "the_cell's_moment_μB": 0, "highest_filled_orbital": {"eV": 0.51, "percent_on_the_guest": 20}, "lowest_empty_orbital": {"eV": 2.12, "percent_on_the_guest": 7}}, "-2": {"nearest_atoms_Å": {"Sb": [2.84, 2.85, 2.92, 3.18, 3.23], "S": [3.33, 3.52]}, "guest_off_its_site_Å": 0.27, "largest_move_of_a_host_atom_Å": 0.38, "the_cell's_moment_μB": 0, "highest_filled_orbital": {"eV": 0.71, "percent_on_the_guest": 22}, "lowest_empty_orbital": {"eV": 2.15, "percent_on_the_guest": 2}}}}}, "structure": {"host": {"relaxed_in": "r²SCAN+rVV10", "relaxed_by": "our DFT code", "cell": {"a": 11.467, "b": 3.841, "c": 11.223}, "sites": [["Sb", "4c", 0.029, 0.25, 0.1735], ["Sb", "4c", 0.3524, 0.25, 0.9652], ["S", "4c", 0.0497, 0.25, 0.6223], ["S", "4c", 0.2047, 0.25, 0.3092], ["S", "4c", 0.3759, 0.25, 0.561]], "starting_structure": "a calculated one from the Materials Project"}, "defect_in_r²SCAN+rVV10": {"supercell_vectors_Å": [[0.0, 0.0, -11.223], [0.0, -11.467, 0.0], [-11.522, 0.0, 0.0]], "the_16_nearest_atoms_from_the_guest_by_charge_Å": {"+6": [["S", 0.03, -1.31, -2.09], ["S", -1.71, 1.75, -1.12], ["S", 1.53, 1.88, -1.18], ["Sb", 1.98, 0.77, 2.22], ["Sb", -0.11, 1.01, -2.99], ["Sb", -2.28, 0.67, 2.12], ["S", 3.64, -0.51, 0.43], ["Sb", 1.94, -3.37, -0.53], ["S", 1.83, -1.52, 3.15], ["Sb", -2.16, -3.33, -0.51], ["S", -2.01, -1.58, 3.11], ["S", -3.98, -0.54, 0.48], ["S", -0.12, 1.37, 3.91], ["Sb", 3.69, 0.8, -2.05], ["Sb", -3.92, 0.81, -2.14], ["S", -0.11, -4.48, 1.18]], "+4": [["S", 0.04, -2.55, 0.12], ["S", -1.82, 0.34, 1.86], ["S", 1.83, 0.34, 1.86], ["Sb", -1.98, -1.33, -2.17], ["Sb", 2.05, -1.35, -2.14], ["Sb", 2.08, 2.59, 0.71], ["Sb", -2.12, 2.58, 0.72], ["S", 0.02, -0.63, -3.78], ["Sb", -0.01, 1.11, 3.95], ["S", 3.8, 1.44, -0.8], ["S", -3.83, 1.44, -0.8], ["S", 0.0, 3.33, 2.8], ["Sb", -1.9, -3.4, 2.14], ["Sb", 1.98, -3.4, 2.15], ["S", -3.8, -2.43, -0.2], ["S", 3.84, -2.42, -0.22]], "+2": [["S", -0.65, -1.11, 2.14], ["S", -2.6, 0.06, -0.8], ["Sb", -1.52, 2.41, 0.17], ["Sb", -0.69, -2.68, -1.83], ["Sb", 3.26, 1.07, 0.78], ["S", 1.2, 1.95, 2.85], ["S", -0.76, 2.91, -2.3], ["S", 3.03, -1.04, 2.03], ["S", 1.22, -3.74, -0.06], ["Sb", 1.22, -0.32, 3.89], ["Sb", 1.32, 1.68, -3.58], ["S", 1.21, -1.94, -3.53], ["S", -2.6, 1.94, 2.78], ["Sb", 3.17, -2.61, -1.77], ["S", -2.6, -3.69, 0.0], ["Sb", -2.61, -0.33, 3.77]], "0": [["S", -1.15, -0.65, 2.24], ["Sb", -1.93, 2.08, 0.24], ["Sb", 2.35, 1.56, 0.78], ["Sb", -1.46, -2.33, -1.57], ["S", 0.43, -3.37, 0.14], ["S", 2.46, -0.5, 2.35], ["S", -3.58, 0.32, -0.5], ["Sb", 2.36, -2.29, -1.55], ["S", 0.42, -1.63, -3.29], ["Sb", 0.55, 2.03, -3.35], ["S", 0.52, 2.39, 3.17], ["S", -1.47, 3.22, -1.94], ["Sb", 0.49, 0.05, 4.01], ["S", 4.18, 0.31, -0.49], ["S", 2.38, 3.1, -1.85], ["S", -3.4, -3.4, 0.24]], "-2": [["Sb", 2.04, 1.41, 1.37], ["Sb", -2.06, 1.4, 1.34], ["Sb", 0.03, 1.86, -2.27], ["Sb", 1.84, -2.36, -0.99], ["Sb", -1.87, -2.38, -1.02], ["S", 0.0, -1.81, -2.79], ["S", 0.0, -3.46, 0.64], ["S", -1.97, -0.58, 3.0], ["S", 1.98, -0.57, 3.02], ["S", -1.89, 3.11, -1.15], ["S", 1.95, 3.12, -1.16], ["S", 3.88, 0.19, 0.14], ["S", -3.92, 0.19, 0.14], ["S", 0.01, 2.35, 3.74], ["Sb", -0.02, 0.09, 4.71], ["Sb", -3.82, 2.06, -2.52]]}}}, "notes": {"on all the methods": ["Charges from +6 to −2 were calculated, in a supercell of 60 atoms whose images lie 11.2 Å apart. There, at one mean-value k-point, away from Γ, VASP relaxed 269 defect structures with PBEsol, and then, with r²SCAN+rVV10, the best at each charge that the defect held. A relaxation stops, often at its first step in the second functional, once it is predicted to gain under 4 meV more in the first or 8 meV in the second (16 after its first step), and that gain is counted. One that runs out of steps may have up to 50 meV left. The size correction (after Kumagai and Oba) uses a static permittivity of 11 to 126 by axis. Of the structures in PBEsol, 100 began from random distortions on the reported site, at charges of +6, +5, +4, +3, +2, +1, 0, −1 and −2, and 20 of these came to no usable end. Where PBEsol left other forms near the best there, the lowest few were relaxed in r²SCAN+rVV10 too. Last, 14 in PBEsol began from the best structure of a nearby charge. That stage, with its finds carried to nearby charges, lowered the first supercell's own state by 0.15 eV at +3 and 0.30 eV at +2. Since the first supercell's size can decide between close structures, six more of them, at charges of +6, +5 and +4, were relaxed in r²SCAN+rVV10 in a larger one too. So was one that came of relaxing a winner's structure at a nearby charge in the first supercell, at a charge of +4. For the charge +6 such a structure lies 0.69 eV (38% of HSE06's gap) below the earlier choice there, and 0.42 eV below it in the first supercell. It takes that one's place in both cells. A structure that was replaced didn't go on to the hybrids, in which it could be the lower. Each of three sites of S had its own search through the charges. The numbers here are for the site S3, on which the defect costs least in r²SCAN+rVV10, to within 0.05 eV, at a charge of 0.", "The levels on the other sites are only for information, and are from r²SCAN+rVV10's energies in the first supercell, counted from HSE06's valence-band top. On S2 it costs 0.34 eV less in mid-gap, and has (+4/−2) at 1.13 eV. On S1 it costs 0.44 eV less in mid-gap, and has (+4/+3) at 1.08 eV; (+3/−2) at 1.17 eV.", "Only the nearest neighbours are listed, so longer bonds may be left out.", "An element's sites are numbered in the order in which the structure lists them.", "Every value leaves out spin–orbit coupling, which in r²SCAN+rVV10 narrows the host's gap by 0.06 eV (4%).", "The host was relaxed with its symmetry kept. On a coarser k-mesh that both codes took, VASP's gap with the supercell's PAW files differs from our DFT code's in HSE06 by −0.042 eV (−2.3%), and in DD-RSH-CAM by −0.082 eV (−4.5%). The conduction-band bottom is set by our DFT code's gap, so depths below it from VASP's cells would change by as much against VASP's own.", "DD-RSH-CAM's share of exact exchange comes from the electronic permittivity in r²SCAN, and wasn't made self-consistent. Fitted to the screening in the random-phase approximation on r²SCAN's bands, its inverse range is 1.24 Å⁻¹.", "The search can still miss a lower structure. In 91 settled defects of a random sample, twelve further random starting structures at each charge that they held lowered the least energy at some Fermi level by over 0.1 eV in 11, in r²SCAN's first supercell. The median of those falls was 0.4 eV (17% of the gap), and the largest 1.9 eV. Counting unstable charges too, 27 of 424 states fell by over 0.1 eV. This record's values include no such further random structures.", "At a charge of +3 and +2, the stage with random starts replaced the search's earlier state, for a gain of under 0.5 eV. That earlier state didn't go on to any larger supercell or hybrid, where it could be the lower. ", "To scale any error here, 0.1 eV is 5.5% of this crystal's gap in HSE06. The tests and other runs of ours that the methods' notes cite mostly used earlier builds of the programs."], "on r²SCAN+rVV10": ["Aligned by the mean electrostatic potential, HSE06's valence-band top lies 0.23 eV below r²SCAN+rVV10's, and its conduction-band bottom 0.15 eV above r²SCAN+rVV10's, whose gap is 1.45 eV with the supercell's settings. Unless it is said below, a deep level stays put while those edges move, so its depth changes by that edge's shift.", "With r²SCAN+rVV10, VASP also relaxed the states that are stable or nearly so in a larger supercell, of 120 atoms whose images lie 16.0 Å apart, and corrected them likewise. That changed their energies by +0.84 eV at +6, +0.54 eV at +5, +0.26 eV at +4, +0.31 eV at +3, +0.05 eV at +2, −0.06 eV at +1, −0.06 eV at 0, +0.05 eV at −1 and +0.16 eV at −2. In that cell they and the perfect crystal were last relaxed with four k-points in place of one, which by itself changed their energies by up to 0.01 eV. The results include those changes, while the structures and the relaxation that follows a capture are the first cell's. Any other charge takes the change of the nearest one that was repeated, or of that one's earlier structure where the larger cell chose another. Counting from the valence-band top, and with the structures that the larger cell chose, the first cell alone gave (+6/+4) at 0.47 eV; (+4/0) at 0.93 eV; (0/−2) at 1.31 eV. A still larger cell might move (+6/+4), (+4/+2) and (0/−2) by up to as much again, either way.", "The level (+6/+4) takes more than one electron at once (negative U), and there the charge +5 lies 0.36 eV higher. The level (+4/+2) takes more than one electron at once (negative U), and there the charge +3 lies 0.36 eV higher. The level (+2/0) takes more than one electron at once, but there the charge +1 lies 0.05 eV higher, so near that a negative U isn't shown. The level (0/−2) takes more than one electron at once (negative U), and there the charge −1 lies 0.15 eV higher.", "At a charge of −2, it has 5 Sb at 2.83 to 3.20 Å and 1 S at 3.33 Å, where S had 2 Sb at 2.54 Å and 1 S at 3.44 Å, and lies 0.3 Å off the site. At a charge of 0, it has 1 S at 2.60 Å and 3 Sb at 2.85 to 3.17 Å, where S had 2 Sb at 2.54 Å, and lies 0.7 Å off the site, and one Sb atom has moved 0.9 Å off its site. At a charge of +2, it has 2 S at 2.50 to 2.72 Å and 1 Sb at 2.86 Å, where S had 2 Sb at 2.54 Å (of which 1 Sb is now 3.52 Å away), and lies 1.4 Å off the site, and one Sb atom has moved 1.6 Å away from the defect's site. At a charge of +4, it has 3 S at 2.55 to 2.63 Å, where S had 2 Sb at 2.54 Å (of which 2 Sb are now 3.40 Å away), and lies 1.5 Å off the site. At a charge of +6, it has 3 S at 2.46 to 2.69 Å, where S had 2 Sb at 2.54 Å (of which 2 Sb are now 3.07 to 3.18 Å away), and lies 0.7 Å off the site, and one S atom has moved 1.4 Å towards the defect's site.", "At a charge of +1 the defect can capture a hole from the valence-band top, which frees 0.92 eV. The atoms then move, by 9.8 amu^½ Å in mass-weighted distance, and give 0.50 eV to phonons, so the emission peaks at 0.42 eV. Of that relaxation, 0.17 eV is the correction for the cell's size, mostly for the ions' polarisation beyond it. The motion and its forces are only those within the cell. By the forces that set off that motion, the phonons' mean energy is 14 meV, and so the Huang–Rhys factor is 37. That makes the band 0.19 eV wide at half its height in the cold, and 0.38 eV at 300 K. The two states' parabolas cross 0.09 eV up, which is the classical barrier to capture without light. Any error in HSE06's gap passes into these energies. This capture is at the level (+2/+1), 0.92 eV above the valence-band top and 0.91 eV below the conduction-band bottom. That isn't among the levels above, since the state at a charge of +1 misses being stable by 0.05 eV where it comes nearest. In that state, with one unpaired electron and 43% of the atoms' spin on one Sn and one Sb, it has 1 S at 2.52 Å and 2 Sb at 2.85 to 2.99 Å, where S had 2 Sb at 2.54 Å, and lies 1.0 Å off the site, and one Sb atom has moved 1.2 Å away from the defect's site. Stiff modes rule the phonons' mean energy, so the Huang–Rhys factor is a lower bound. In our tests of an earlier version of this method in GaN, emission peaks were 0.15 to 0.9 eV too low, or 4 to 26% of its gap.", "That near the valence-band top, and at so high a charge, (+6/+4) may not lie in the gap at all, given the error of the correction for the cell's size. At a charge of +6 the correction for the cell's size is 0.0 eV. It takes the charge as a point, and hasn't been tested here at so high a charge, so what rests on that state is less sure than usual.", "With the Fermi level less than 0.47 eV above the valence-band top its energy is below zero, so it would form until it had pushed the Fermi level back.", "The level (+6/+4) lies inside r²SCAN's own valence band, and would leave the gap if it moved with that edge to HSE06's.", "The chemical potentials rest on energies at 0 K in r²SCAN+rVV10, by our DFT code, of the elements, the host and any competing phases, each relaxed within its symmetry and searched for lower magnetic states in small cells. Those phases were picked from lists of known and predicted crystals by earlier calculations and learned potentials' estimates, so one may have been missed. Unmeasured cells that seem to be only the host with a little of the guest weren't counted."], "on HSE06": ["Our DFT code then relaxed the perfect cell and nine of the defect's structures in HSE06, on the same lattice but without dispersion forces. The perfect cell's atoms moved by up to 0.03 Å, which gained 0.14 eV, and the defect's structures were given the same moves beforehand. The valence-band top and the gap of 1.84 eV are HSE06's by our DFT code for the crystal's own cell, whose atoms were relaxed likewise, but on a k-mesh and with its symmetry kept. That widened the gap by 0.01 eV.", "At each structure's end our DFT code searched for a lower electronic state, with the net spin free. The atoms were held in that search, so it can miss a state that is lower only once they have moved. For the states that count it found none more than 0.03 eV lower.", "With r²SCAN+rVV10, VASP also relaxed the states that are stable or nearly so in a larger supercell, of 120 atoms whose images lie 16.0 Å apart, and corrected them likewise. That changed their energies by +0.84 eV at +6, +0.54 eV at +5, +0.26 eV at +4, +0.31 eV at +3, +0.05 eV at +2, −0.06 eV at +1, −0.06 eV at 0, +0.05 eV at −1 and +0.16 eV at −2. In that cell they and the perfect crystal were last relaxed with four k-points in place of one, which by itself changed their energies by up to 0.01 eV. HSE06 wasn't run in that cell, and its energies at those charges are given the same changes. A still larger cell might move a level by up to as much again, either way. Any other charge takes the change of the nearest one that was repeated, or of that one's earlier structure where the larger cell chose another.", "As the Fermi level rises through the gap, the defect's charge goes from +6 to +4, then 0, then −2. (+6/+4) lies 0.17 eV above the valence-band top and 1.67 eV below the conduction-band bottom. It takes more than one electron at once (negative U), and there the charge +5 lies 0.44 eV higher. (+4/0) lies 0.87 eV above the valence-band top and 0.96 eV below the conduction-band bottom. It takes more than one electron at once (negative U), and there the charge +3 lies 0.40 eV higher, +2 lies 0.00 eV higher and +1 lies 0.09 eV higher. (0/−2) lies 1.42 eV above the valence-band top and 0.42 eV below the conduction-band bottom. It takes more than one electron at once (negative U), and there the charge −1 lies 0.23 eV higher.", "Counting from the valence-band top, the study from r²SCAN+rVV10's energies, in HSE06's gap of 1.83 eV on r²SCAN's structure, has (+6/+4) at 0.18 eV; (+4/+2) at 0.84 eV; (+2/0) at 0.87 eV; (0/−2) at 1.42 eV.", "At a charge of −2, it has 5 Sb at 2.83 to 3.23 Å and 1 S at 3.34 Å, where S had 2 Sb at 2.53 Å and 1 S at 3.45 Å, and lies 0.3 Å off the site. At a charge of 0, it has 1 S at 2.58 Å and 2 Sb at 2.85 to 2.93 Å, where S had 2 Sb at 2.53 Å, and lies 0.7 Å off the site, and one Sb atom has moved 1.0 Å off its site. At a charge of +4, it has 3 S at 2.53 to 2.63 Å, where S had 2 Sb at 2.53 Å (of which 2 Sb are now 3.41 Å away), and lies 1.6 Å off the site. At a charge of +6, it has 3 S at 2.47 to 2.69 Å, where S had 2 Sb at 2.53 Å (of which 2 Sb are now 3.10 to 3.21 Å away), and lies 0.7 Å off the site, and one S atom has moved 1.4 Å towards the defect's site.", "At a charge of +2 it can rearrange, but the best such structure that was found misses being stable by 0.00 eV where it comes nearest: it has 2 S at 2.48 to 2.72 Å and 1 Sb at 2.86 Å, where S had 2 Sb at 2.53 Å (of which 1 Sb is now 3.56 Å away), and lies 1.4 Å off the site, and one Sb atom has moved 1.7 Å away from the defect's site.", "The defect's own relaxation in HSE06 gained 0.08 eV at +6, 0.07 eV at +5, 0.04 eV at +4, 0.12 eV at +3, 0.06 eV at +2, 0.04 eV at +1, 0.04 eV at 0, 0.01 eV at −1 and 0.05 eV at −2.", "The following capture's numbers are only for information, and aren't settled, since one of its two states isn't counted as stable. At a charge of +1 the defect can capture an electron from the conduction-band bottom, which frees 1.06 eV. The atoms then move, by 6.7 amu^½ Å in mass-weighted distance, and give 0.35 eV to phonons, so the emission peaks at 0.71 eV. Of that relaxation, 0.12 eV is the correction for the cell's size, mostly for the ions' polarisation beyond it. The motion and its forces are only those within the cell. By the forces that set off that motion, the phonons' mean energy is 20 meV, and so the Huang–Rhys factor is 17. That makes the band 0.20 eV wide at half its height in the cold, and 0.32 eV at 300 K. The two states' parabolas cross 0.36 eV up, which is the classical barrier to capture without light. Any error in HSE06's gap passes into these energies. This capture is at the level (+1/0), 0.78 eV above the valence-band top and 1.06 eV below the conduction-band bottom. That isn't among the levels above, since the state at a charge of +1 misses being stable by 0.09 eV where it comes nearest. In that state, with one unpaired electron and 44% of the atoms' spin on one Sn and one Sb, it has 1 S at 2.50 Å and 2 Sb at 2.86 to 2.99 Å, where S had 2 Sb at 2.53 Å, and lies 1.0 Å off the site, and one Sb atom has moved 1.2 Å away from the defect's site.", "That near the valence-band top, and at so high a charge, (+6/+4) may not lie in the gap at all, given the error of the correction for the cell's size. At a charge of +6 the correction for the cell's size is −0.5 eV. It takes the charge as a point, and hasn't been tested here at so high a charge, so what rests on that state is less sure than usual."], "on DD-RSH-CAM": ["Our DFT code then relaxed the perfect cell and nine of the defect's structures in DD-RSH-CAM, on the same lattice but without dispersion forces. The perfect cell's atoms moved by up to 0.03 Å, which gained 0.10 eV, and the defect's structures were given the same moves beforehand. The valence-band top and the gap of 1.81 eV are DD-RSH-CAM's by our DFT code for the crystal's own cell, whose atoms were relaxed likewise, but on a k-mesh and with its symmetry kept. That widened the gap by 0.01 eV. DD-RSH-CAM's share of exact exchange falls from 100% at short range to 9% at long range, which is the inverse of the crystal's electronic permittivity, and is half way between at 0.4 Å.", "At each structure's end our DFT code searched for a lower electronic state, with the net spin free. The atoms were held in that search, so it can miss a state that is lower only once they have moved. For the states that count it found none more than 0.03 eV lower.", "With r²SCAN+rVV10, VASP also relaxed the states that are stable or nearly so in a larger supercell, of 120 atoms whose images lie 16.0 Å apart, and corrected them likewise. That changed their energies by +0.84 eV at +6, +0.54 eV at +5, +0.26 eV at +4, +0.31 eV at +3, +0.05 eV at +2, −0.06 eV at +1, −0.06 eV at 0, +0.05 eV at −1 and +0.16 eV at −2. In that cell they and the perfect crystal were last relaxed with four k-points in place of one, which by itself changed their energies by up to 0.01 eV. DD-RSH-CAM wasn't run in that cell, and its energies at those charges are given the same changes. A still larger cell might move a level by up to as much again, either way. Any other charge takes the change of the nearest one that was repeated, or of that one's earlier structure where the larger cell chose another.", "As the Fermi level rises through the gap, the defect's charge goes from +6 to +4, then +2, then 0, then −2. (+6/+4) lies 0.19 eV above the valence-band top and 1.62 eV below the conduction-band bottom. It takes more than one electron at once (negative U), and there the charge +5 lies 0.41 eV higher. (+4/+2) lies 0.87 eV above the valence-band top and 0.95 eV below the conduction-band bottom. It takes more than one electron at once (negative U), and there the charge +3 lies 0.40 eV higher. (+2/0) lies 0.87 eV above the valence-band top and 0.95 eV below the conduction-band bottom. It takes more than one electron at once, but there the charge +1 lies 0.08 eV higher, so near that a negative U isn't shown. (0/−2) lies 1.42 eV above the valence-band top and 0.39 eV below the conduction-band bottom. It takes more than one electron at once (negative U), and there the charge −1 lies 0.21 eV higher.", "Counting from the valence-band top, the study from r²SCAN+rVV10's energies, in HSE06's gap of 1.8 eV, has (+6/+4) at 0.18 eV; (+4/+2) at 0.84 eV; (+2/0) at 0.87 eV; (0/−2) at 1.42 eV. That puts (+6/+4) 1.65 eV, (+4/+2) 0.99 eV, (+2/0) 0.96 eV and (0/−2) 0.41 eV below HSE06's conduction-band bottom.", "At a charge of −2, it has 5 Sb at 2.84 to 3.23 Å and 1 S at 3.33 Å, where S had 2 Sb at 2.53 Å and 1 S at 3.45 Å, and lies 0.3 Å off the site. At a charge of 0, it has 1 S at 2.59 Å and 2 Sb at 2.86 to 2.94 Å, where S had 2 Sb at 2.53 Å, and lies 0.7 Å off the site, and one Sb atom has moved 1.0 Å off its site. At a charge of +2, it has 2 S at 2.49 to 2.73 Å and 1 Sb at 2.88 Å, where S had 2 Sb at 2.53 Å (of which 1 Sb is now 3.54 Å away), and lies 1.4 Å off the site, and one Sb atom has moved 1.7 Å away from the defect's site. At a charge of +4, it has 3 S at 2.54 to 2.63 Å, where S had 2 Sb at 2.53 Å (of which 2 Sb are now 3.41 Å away), and lies 1.6 Å off the site. At a charge of +6, it has 3 S at 2.47 to 2.69 Å, where S had 2 Sb at 2.53 Å (of which 2 Sb are now 3.09 to 3.21 Å away), and lies 0.7 Å off the site, and one S atom has moved 1.4 Å towards the defect's site.", "The defect's own relaxation in DD-RSH-CAM gained 0.06 eV at +6, 0.05 eV at +5, 0.03 eV at +4, 0.09 eV at +3, 0.05 eV at +2, 0.04 eV at +1, 0.04 eV at 0, 0.02 eV at −1 and 0.04 eV at −2.", "The following capture's numbers are only for information, and aren't settled, since one of its two states isn't counted as stable. At a charge of +1 the defect can capture a hole from the valence-band top, which frees 0.95 eV. The atoms then move, by 10.5 amu^½ Å in mass-weighted distance, and give 0.53 eV to phonons, so the emission peaks at 0.41 eV. Of that relaxation, 0.18 eV is the correction for the cell's size, mostly for the ions' polarisation beyond it. The motion and its forces are only those within the cell. By the forces that set off that motion, the phonons' mean energy is 14 meV, and so the Huang–Rhys factor is 39. That makes the band 0.20 eV wide at half its height in the cold, and 0.40 eV at 300 K. The two states' parabolas cross 0.08 eV up, which is the classical barrier to capture without light. Any error in DD-RSH-CAM's gap passes into these energies. This capture is at the level (+2/+1), 0.95 eV above the valence-band top and 0.87 eV below the conduction-band bottom. That isn't among the levels above, since the state at a charge of +1 misses being stable by 0.08 eV where it comes nearest. In that state, with one unpaired electron and 42% of the atoms' spin on one Sn and one Sb, it has 1 S at 2.50 Å and 2 Sb at 2.87 to 3.00 Å, where S had 2 Sb at 2.53 Å, and lies 1.0 Å off the site, and one Sb atom has moved 1.2 Å away from the defect's site.", "That near the valence-band top, and at so high a charge, (+6/+4) may not lie in the gap at all, given the error of the correction for the cell's size. At a charge of +6 the correction for the cell's size is −0.5 eV. It takes the charge as a point, and hasn't been tested here at so high a charge, so what rests on that state is less sure than usual."]}, "run_times": ["HSE06 single point, with a search for lower states, in our DFT code, 2 runs (60 atoms): 115 to 132 s each on 8 vCPUs (AMD EPYC).", "HSE06 relaxation, with a search for lower states, in our DFT code (60 atoms): 11 s on one H100.", "HSE06 band edges of the host in our DFT code, 2 runs (20 atoms): 21 to 49 s each on 16 vCPUs (AMD EPYC, Intel Xeon).", "HSE06 relaxation of the host's own cell in our DFT code (20 atoms): 162 s on 8 vCPUs (Intel Xeon).", "HSE06 relaxation, with a search for lower states, in our DFT code, 9 runs (60 atoms): 205 to 2,418 s each on 8 vCPUs (AMD EPYC, Intel Xeon).", "DD-RSH-CAM single point, with a search for lower states, in our DFT code, 2 runs (60 atoms): 189 to 287 s each on 8 vCPUs (AMD EPYC, Intel Xeon).", "DD-RSH-CAM relaxation, with a search for lower states, in our DFT code, 10 runs (60 atoms): 157 to 2,924 s each on 8 vCPUs (AMD EPYC, Intel Xeon).", "DD-RSH-CAM band edges of the host in our DFT code, 2 runs (20 atoms): 25 to 55 s each on 16 vCPUs (AMD EPYC, Intel Xeon).", "DD-RSH-CAM relaxation of the host's own cell in our DFT code (20 atoms): 129 s on 8 vCPUs (AMD EPYC).", "HSE06 single point of a reference in our DFT code, 2 runs (2 to 32 atoms): 12 to 44 s each on 8 vCPUs (AMD EPYC).", "r²SCAN+rVV10 single point, with a search for lower states, in our DFT code, 6 runs (60 atoms): 31 to 120 s each on 8 vCPUs (AMD EPYC, Intel Xeon).", "r²SCAN+rVV10 single point of a reference in our DFT code, 2 runs (2 to 32 atoms): 3 to 5 s each on 8 vCPUs (AMD EPYC).", "G₀W₀ of the host in our DFT code (20 atoms): 67 s on 16 vCPUs (Intel Xeon).", "G₀W₀ of a doped supercell in our DFT code, 3 runs (60 atoms): 80 to 102 s each on 16 vCPUs (AMD EPYC, Intel Xeon)."]}